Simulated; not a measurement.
{"formula": "ScAlCO", "space_group": "P6_3mc", "property": "point defect", "of": {"defect": "N on O's site"}, "method": {"name": "r²SCAN supercell at one k-point, searched from several starting structures in PBEsol, relaxed in VASP, given its energies by single points in our DFT code, corrected for its size, and set against HSE06's band edges", "program": "VASP 6.6.1 for the supercells' structures, with our DFT code for their energies, our DFT code for the band edges and the permittivity, and pydefect 0.10.1 for the correction", "known_error": "Twenty-four acceptors' levels were 0.26 eV from measured ones on average, and mostly too deep; formation energies were 0.5 eV off for Schottky and Frenkel pairs, nearly all in halides, and a like calculation of neutral oxygen vacancies was 0.8 eV off. All those tests but the oxygen vacancies' had VASP's energies for the supercells, and not our DFT code's. The cells weren't relaxed again in our DFT code, which would usually change the energies only slightly."}, "notes": ["Charges from +1 to −1 were calculated, in a supercell of 72 atoms whose images lie 9.7 Å apart. There, at one mean-value k-point, away from Γ, VASP relaxed ten defect structures with PBEsol, and then, with r²SCAN, the best at each charge that the defect held. A relaxation stops, often at its first step in the second functional, once it is predicted to gain under 4 meV more in the first or 8 meV in the second, and that gain is counted. One that runs out of steps may have up to 50 meV left. The size correction (after Kumagai and Oba) uses a static permittivity of 13 to 22 by axis.", "Only the nearest neighbours are listed, so longer bonds may be left out.", "The remaining notes are on the crystal's structure and ground state.", "The gap in r²SCAN is typically 20 to 30% too narrow, by our tests."], "caution": "Some of these results are doubtful; see the notes after them.", "values": {"host_band_gap_eV": 2.17, "stable_charges": [0, -1], "transition_levels": [{"charges": "0/-1", "above_valence_band_eV": 0.04, "below_conduction_band_eV": 2.14, "kind": "shallow acceptor"}], "formation_energy_with_fermi_level_at_valence_band_top_eV": {"0": 1.95, "-1": 1.99}, "formation_energy_with_fermi_level_in_mid_gap_eV": 0.9, "growth_for_these_energies": {"favours_the_defect": "most", "chemical_potentials_from_elements_at_0_K_eV": {"N": -2.68, "O": -5.44}, "in_equilibrium_with": ["elemental C", "solid ScAl₃C₃ from the Materials Project", "solid AlN from the Materials Project", "solid Sc₆ON₅ from Alexandria"]}}, "structure": {"cell": {"a": 3.245, "c": 10.177}, "sites": [["Sc", "2b", "1/3", "2/3", 0], ["Al", "2a", 0, 0, 0.2167], ["C", "2b", "1/3", "2/3", 0.6381], ["O", "2a", 0, 0, 0.3932]], "relaxed_in": "r²SCAN", "starting_structure": "a calculated one from the Materials Project"}, "ground_state": {"method": "r²SCAN", "program": "our DFT code", "energy_above_hull_meV_per_atom": 0, "magnetic_order": "none"}, "notes_on_the_results": {"notes": ["Aligned by the mean electrostatic potential, HSE06's valence-band top lies 0.36 eV below r²SCAN's, and its conduction-band bottom 0.29 eV above r²SCAN's, whose gap is 1.52 eV with the supercell's settings. Unless it is said below, a deep level stays put while those edges move, so its depth changes by that edge's shift.", "The formation energies and levels are from single points in our DFT code with r²SCAN, at the same k-point, on the structures that VASP relaxed: the perfect cell's and the defect's at charges of +1 and −1. The elements' energies are our DFT code's too, as the chemical potentials are. The structures, the spins, the orbitals that decide which states count and the band masses are VASP's. So are r²SCAN's own gap and band edges above.", "The level (0/−1) is shallow: no deeper state of its hole was found by a search that began in PBEsol, and a hydrogen-like model with a calculated band mass of 0.92 free-electron masses binds it by roughly 0.036 eV.", "At a charge of −1, it has 1 Al at 1.82 Å and 3 Sc at 2.08 Å, where O had 1 Al at 1.80 Å and 3 Sc at 2.17 Å.", "With the Fermi level at the valence-band top, the formation energy is 5.50 eV at a charge of +1. By these runs that charge is never stable, and in a larger cell the defect may not keep it.", "N₂ and O₂ are taken as no richer than at 1000 K and 1 bar, and all else is at 0 K. With the Fermi level less than 0.19 eV below the conduction-band bottom its energy is below zero, so it would form until it had pushed the Fermi level back."]}, "run_times": {"this_property": ["Our DFT code, r²SCAN single point, 4 runs: from 4 s (8 atoms, 147 k-points) to 37 s (72 atoms, 1 k-point, charged cell) on 4 vCPUs (Intel Xeon), summing to 89 s.", "Our DFT code, HSE06 single point with band energies (8 atoms, 147 k-points, bands at 2 k-points): 23 s on 16 vCPUs (AMD EPYC).", "Our DFT code, r²SCAN single point with band energies (8 atoms, 243 k-points, bands at 4 k-points): 5 s on 4 vCPUs (AMD EPYC).", "Our DFT code, r²SCAN DFPT Γ-point phonons, permittivity and Born charges with their ground state (8 atoms, 243 k-points, 576-point k-mesh for the density and further k-points of its own for the field's response): 21 s on 16 vCPUs (AMD EPYC).", "pydefect, finite-size charge corrections, 9 runs: 3 s each on 4 vCPUs (AMD EPYC), summing to 27 s.", "Its runs, timed or not, include those on the perfect crystal, and any on an element, but not those behind its hull of competing phases."]}}